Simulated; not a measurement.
{"film": "amorphous In–Ga–Zn oxide (In:Ga:Zn = 2:1:1)", "defect": "one added H", "method": "Plane-wave PAW DFT in VASP 6.6.1, with the potentials In_d, Ga_d_GW, Zn, O and H, at 450 eV, in a periodic amorphous cell of about 72 metal atoms, made self-consistent at the one k-point (¼, ¼, ¼). Each run begins with a rough one in PBEsol, which in a charged cell gives a BRMIX warning, as it starts from neutral atoms. Every run is a single point at a structure that r²SCAN relaxed in our DFT code, in a cell that a learned potential had quenched. A defect's structure is a minimum from a search about one site. It needn't be the lowest there, nor its charge the stable one. The cell has one defect for about 100 O, and a uniform background cancels any charge. Its O are matched to the perfect film's by the least movement, which also names any vacant site, and a distance from the defect is from the nearest of that site and its H. r²SCAN and LAK are meta-GGAs, and HSE06 is a screened hybrid. A shift is a core electron's binding energy, as XPS sees it, less its element's mean in the perfect cell. An initial-state shift has no hole, and is that of the depth of r²SCAN's 1s level, for the metals too. A shift with the hole comes from the cost in total energy of taking an electron from one atom's O 1s, In 3d, Ga 2p or Zn 2p shell and out of the cell, while the valence electrons relax, without spin, and the atoms and the other core electrons are held. That cost less the 1s level's depth is set against its mean over eight O, or two atoms of that metal, drawn at random from the perfect cell, and the difference is added to the initial-state shift. A defect's cell is aligned with the perfect one on the levels of the half of the atoms that lie furthest from the defect. The atoms described are any hydroxyl's O, the nearest metal to any H on metal and, where electrons are trapped, the nearby metal or pair of metals whose spheres gain most s electrons in r²SCAN. Beside an H, those must also match the metals that hold the electrons in our DFT code. If that leaves no O or no metal, the most changed one is added, which is that within 4 Å whose 1s level the defect moves most, up or down. In, Ga and Zn count as bonded to O within 2.65, 2.35 and 2.5 Å, and to H within 2.45, 2.2 and 2.25, and H to O within 1.3.", "film's_making": "The film is modelled by 8 cubic, periodic and stoichiometric cells of 171 atoms, with no surface and no hydrogen of their own. A learned potential cooled each from a melt, at 10 K/ps from 1,900 to 700 K, at no pressure. r²SCAN relaxed the cells to zero pressure, though a cube keeps a shear stress of about 1 GPa, and aged them: it put a vacancy (neutral, and +2) or a proton at each O, or a hydride beside each metal atom, relaxed, undid that and relaxed again, and kept any form that was over 0.04 eV lower with no O–O or metal–metal bond. A wider search can still find lower ones. A sputtered or ALD film isn't made so, and its structure may differ.", "known_errors": "An initial-state shift can have the wrong sign beside a defect: in our first 450 or so defects, r²SCAN's hole added 0.4 to 1.0 eV at a hydroxyl, and took 0.3 to 1.0 eV from a metal with trapped electrons, 0.2 ± 0.1 from a hydride's metal and 0.1 ± 0.2 from an O beside a vacancy. Beside a charged defect that was alone, with no free carriers, the shifts would be roughly 0.2 eV higher for each positive charge and lower for each negative one, which can be 100% of them, and that isn't added. The few drawn atoms leave the zero of the shifts with a hole unsure by about 0.04 eV, or 8% of a shift of 0.5 eV. In five defects' cells, a cutoff of 600 eV or four k-points moved r²SCAN's shifts by at most 0.01 eV, or 2% of their mean size. Between gases, such shifts were within about 5% of those of PySCF with all electrons, though each metal had only two or three gases. No larger cell was tried, and no second code has repeated a film.", "lab_check": "Against hydroxyls' measured O 1s shifts in eight crystalline hydroxides and oxyhydroxides, r²SCAN's were 14% (0.16 eV) off on average, mostly too small, which passes our bar of 25%. LAK's and HSE06's were 12% off. In amorphous InGaZnO₄, ZnGa₂O₄ and ZnAl₂O₄, seven separations of O 1s from a metal's line, less the same in that metal's own oxide, were 92% (0.23 eV) off in r²SCAN, which misses that bar, though the sources themselves scatter by 0.1 to 0.3 eV. The shifts of metal–metal bonds in GaSe and InSe had the right sign and were 33% too small, but are too few for a test. No shift at a vacancy or a hydride was checked.", "series": "XPS shifts: added H atoms in amorphous In–Ga–Zn oxide (In:Ga:Zn = 2:1:1)", "cell": {"name": "cell 4, site 132", "atoms_with_no_defect": "In36 Ga18 Zn18 O99", "side_Å": 13.0, "film's_density_g/cm³": 6.1}, "charge": "−1", "hydrogen_is": "a hydroxyl", "atoms_within_4_Å_of_the_defect_or_described_below,_by_their_numbers_in_this_cell,_xyz_in_Å": "H 171: 0.00 0.00 0.00; O 120: 0.39 0.89 -0.11; O 136: 0.45 -1.90 0.27; O 107: -1.15 -0.25 2.10; Zn 67: 1.41 0.64 -1.93; Zn 57: 2.21 0.99 0.83; Ga 43: 0.54 -1.58 2.09; O 132: 2.73 -0.22 -0.68; In 21: -0.71 2.69 0.61; O 93: 0.81 -1.17 -2.58; Ga 38: 2.09 -2.00 -0.58; O 144: 1.64 -0.03 2.52; O 87: -1.72 2.26 -1.19; O 148: -2.42 -0.78 -2.23; In 30: -3.11 0.08 1.34; O 125: 1.32 3.13 0.78; In 17: -0.88 -0.38 -3.50; O 138: 0.40 1.41 -3.36; O 117: -2.58 -2.69 0.21; In 15: 0.11 1.05 3.58; O 127: -0.83 2.63 2.69; In 0: -0.86 -3.73 0.61; O 118: -0.72 -2.89 2.66; In 33: -5.36 0.31 -0.18", "about_this_form": ["This form is a minimum in r²SCAN, but not in HSE06. Relaxing it in HSE06 in our DFT code led to another structure, with a move of 0.5 Å. All values here, HSE06's included, are at r²SCAN's structure.", "Its H is bonded as at charge +1, and metals nearby trap the two further electrons. Except in Ga-rich films with no In, such forms nearly always lie over their site's form at +1 in HSE06, even with the Fermi level at the conduction edge.", "The film doesn't go back once this defect is undone, so its changes include a lasting rearrangement."], "atoms": [{"line": "O 1s of atom 120", "is": "a hydroxyl's O", "neighbours_(and_how_many_O_each_metal_has)": "Zn at 2.05 Å (5 O), Zn at 2.11 Å (5 O), In at 2.23 Å (5 O); H at 0.976 Å", "from_the_defect_Å": 0.98, "in_the_perfect_film": "Zn at 2.00 Å (5 O), Zn at 2.03 Å (4 O), In at 2.11 Å (5 O), In at 2.19 Å (5 O)", "moved_from_there_Å": 0.15, "initial-state_shift_in_r²SCAN_eV": 0.26, "of_which_the_change_from_the_perfect_film_eV": 0.39, "shift_with_the_hole_eV": {"r²SCAN": 0.97, "LAK": 1.08, "HSE06": 0.97}}, {"line": "In 3d of atom 30", "is": "a metal with a share of the trapped electrons", "neighbours": "O at 2.14, 2.16 and 2.22 Å; nearest metal In at 2.72 Å", "from_the_defect_Å": 3.39, "in_the_perfect_film": "O at 2.11, 2.12, 2.18, 2.18 and 2.18 Å; nearest metal Ga at 3.04 Å", "moved_from_there_Å": 2.78, "s_electrons_gained_in_r²SCAN": 0.19, "initial-state_shift_in_r²SCAN_eV": 0.56, "of_which_the_change_from_the_perfect_film_eV": 0.32, "shift_with_the_hole_eV": {"r²SCAN": 0.04, "LAK": 0.0, "HSE06": 0.03}}, {"line": "In 3d of atom 33", "is": "a metal with a share of the trapped electrons", "neighbours": "O at 2.05, 2.13, 2.23 and 2.33 Å; nearest metal In at 2.72 Å", "from_the_defect_Å": 5.37, "in_the_perfect_film": "O at 2.07, 2.11, 2.13, 2.16 and 2.40 Å; nearest metal Ga at 3.11 Å", "moved_from_there_Å": 0.3, "s_electrons_gained_in_r²SCAN": 0.08, "initial-state_shift_in_r²SCAN_eV": 0.26, "of_which_the_change_from_the_perfect_film_eV": -0.3, "shift_with_the_hole_eV": {"r²SCAN": -0.2, "LAK": -0.26, "HSE06": -0.25}}], "other_atoms_within_4_Å": {"columns": "the atom (and its neighbours), its distance from the defect in Å, its initial-state shift in r²SCAN, and the change in that from the perfect film, in eV", "rows": ["O 136 (InGa2) 1.97 -0.11 -0.02", "O 107 (In3Ga) 2.41 0.00 0.27", "Zn 67 (5 O) 2.48 -0.27 0.03", "Zn 57 (5 O, was 4 O) 2.56 0.11 0.04", "Ga 43 (5 O) 2.68 0.19 0.28", "O 132 (InGaZn2) 2.82 0.23 -0.01", "In 21 (5 O) 2.84 0.08 0.21", "O 93 (InGaZn) 2.95 -0.33 -0.20", "Ga 38 (4 O) 2.96 0.03 0.10", "O 144 (In2GaZn) 3.00 0.69 0.31", "O 87 (In3) 3.08 -0.45 -0.18", "O 148 (In2Ga, was In3Ga) 3.38 -0.36 -0.64", "O 125 (In3Zn, was In3) 3.48 -0.02 0.32", "In 17 (5 O) 3.63 -0.18 -0.33", "O 138 (In2Zn, was In3Zn) 3.67 -0.46 -0.21", "O 117 (In2Ga) 3.73 -0.02 0.01", "In 15 (5 O) 3.73 -0.01 0.20", "O 127 (In3) 3.85 -0.26 0.13", "In 0 (6 O) 3.88 0.40 -0.10", "O 118 (In3Ga) 3.99 -0.25 0.18"]}, "initial-state_shifts_in_r²SCAN_of_the_cell's_98_O_other_than_a_hydroxyl's": {"mean_change_from_the_perfect_film_of_the_12_within_4_Å_eV": 0.0, "greatest_eV": {"here": 0.88, "at_the_same_sites_in_the_perfect_film": 0.82}, "number_over_+0.8_eV": {"here": 2, "at_the_same_sites_in_the_perfect_film": 1}}, "rough_addition_to_the_shifts_beside_the_defect_if_it_were_alone,_with_no_background_or_free_carriers,_as_a_point_charge_in_the_film's_calculated_static_permittivity_eV": -0.19, "mean_seconds_for_one_hole_on_16_vCPUs,_with_the_last_two_starting_from_r²SCAN's_orbitals": {"the start in PBEsol": 281, "r²SCAN": 456, "LAK": 583, "HSE06": 2922}, "run_times": ["r²SCAN ground state, with core levels and field gradients, in VASP, 2 runs (171 to 172 atoms): 554 to 772 s each on 16 vCPUs (AMD EPYC, Intel Xeon).", "single points with a core hole in r²SCAN, then LAK, then HSE06, in VASP, 3 runs (172 atoms): 3,770 to 4,856 s each on 16 vCPUs (Intel Xeon).", "LAK ground state, with core levels and field gradients, in VASP (172 atoms): 648 s on 16 vCPUs (Intel Xeon).", "HSE06 ground state, with core levels and field gradients, in VASP (172 atoms): 2,750 s on 16 vCPUs (Intel Xeon)."]}